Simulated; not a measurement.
{"formula": "HfTi3N4", "space_group": "Pm-3m", "property": "phonon-limited electrical resistivity", "method": {"name": "Harmonic phonons and their coupling to the electrons by linear response in r²SCAN, without spin–orbit coupling, and then the Boltzmann equation, whose result our own script scales to the converged plasma energy", "program": "dft", "known_error": "In our tests it gave 0.35 to 1.6 times the measured resistivities of 37 compounds, and typically 0.85 times."}, "notes": ["The resistivity is the ordered model's. Scattering by disorder is left out, and can far outweigh the phonons', so the disordered alloy's may be many times higher.", "The mesh of phonons stands for a supercell 13 Å wide. The electrons' smearing of 0.4 eV, with which the phonons were calculated, can hide a weak charge-density wave.", "The wire is a square one along an edge of the cubic cell, whose walls scatter every electron diffusely. Wires in other directions may differ: in our two tests on cubic metals, they gave up to 7% more in NiAl, and about twice as much in ReO₃.", "In our tests on 20 superconductors, λ in r²SCAN was typically 1.5 times the value inferred from experiment."], "caution": "Some of these results are doubtful; see the notes after them.", "structure": {"cell": {"a": 4.325}, "sites": [["Hf", "1a", 0, 0, 0], ["Ti", "3c", 0, 0.5, 0.5], ["N", "1b", 0.5, 0.5, 0.5], ["N", "3d", 0.5, 0, 0]], "relaxed_in": "r²SCAN", "starting_structure": "an ordered model of a disordered alloy, made by putting other elements into a structure from the Materials Project or the Crystallography Open Database and relaxing it with the learned potential PET-OMat"}, "values": {"resistivity_300K_microohm_cm": 21, "resistivity_rise_300K_percent_per_K": 0.41, "resistivity_77K_microohm_cm": 2.2, "resistivity_of_8nm_wire_along_best_of_three_axes_300K_microohm_cm": 26, "current_weighted_mean_free_path_300K_nm": 3.1, "drude_lifetime_300K_fs": 3.9, "electronic_thermal_conductivity_by_wiedemann_franz_300K_W_per_m_K": 34, "plasma_energy_eV": 7.6, "root_mean_square_fermi_speed_1e6_m_per_s": 0.74, "states_of_both_spins_at_fermi_level_per_eV_per_atom": 0.42, "electron_phonon_coupling_lambda": 0.87, "transport_electron_phonon_coupling": 1.2, "phonon_energy_below_which_half_of_the_transport_coupling_lies_meV": 24, "phonon_energy_below_which_half_of_the_resistivity_at_77K_lies_meV": 19}, "ground_state": {"method": "r²SCAN", "program": "dft", "energy_above_hull_meV_per_atom": 37, "magnetic_order": "none"}, "notes_on_the_results": {"notes": ["In μΩ cm, the resistivity is 1207 times the transport coupling, λ_tr, over the square of the plasma energy in eV, times 0.88 for how fully 300 K excites the phonons, and times 0.98 for the rest: the current favours the states that scatter least, and the bands change within kT of the Fermi level. The rise with temperature and the value at 77 K are by Ziman's formula, which at 77 K lay 10 to 80% above the full Boltzmann equation in our tests.", "The mean free path isn't scaled to the converged plasma energy, and its convergence with the mesh for the Fermi surface wasn't checked. With an eighth of the points on the mesh for the Fermi surface, the resistivity comes out 5% lower, and the wire's differs by 1%. The full mesh's density of states is within 3% of the converged one. The phonons' own mesh wasn't refined. The phonons were calculated directly at none of the wavevectors that would double the primitive cell, so an instability there could be missed.", "The remaining notes are on the crystal's structure and ground state.", "Another structure of this formula, one from Alexandria in space group Cmmm, lies 6 meV per atom below the crystal."]}, "run_times": {"this_property": ["r²SCAN single point, 2 runs (8 atoms): 5 s (108 k-points) and 8 s (1,024 k-points) on 4 vCPUs (AMD EPYC).", "r²SCAN relaxation (8 atoms, 500 k-points, 3 steps): 7 s on 4 vCPUs (AMD EPYC).", "r²SCAN DFPT electron–phonon coupling with its ground state, Boltzmann resistivity and Eliashberg equations (8 atoms, 9×9×9 k-mesh, 3×3×3 q-mesh, 20×20×20 fine k- and q-mesh): 29 min on 60 vCPUs (AMD EPYC).", "Together these used 29 vCPU-hours."]}}